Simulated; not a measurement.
{"formula": "SrAgZn", "space_group": "C2/m", "property": "plasma frequency and Fermi velocity", "method": {"name": "r²SCAN", "program": "The DFT code and BoltzTraP2 26.3.1", "known_error": "In our tests on 28 metals, its plasma frequencies missed the measured ones by 13% in the median and were mostly too high, most of all in the magnets Fe and FeSn, at 1.7 and 2.6 times the measured."}, "notes": ["BoltzTraP2 interpolated the bands from 2799 irreducible k-points. The sums over the Fermi surface are at 300 K, without spin–orbit coupling. The plasma frequency is Drude's, unscreened. All electrons are taken to have one mean free path λ, which isn't calculated. Correlations that make electrons heavier are left out."], "values": {"plasma_frequency_eV": 4.33, "rms_fermi_velocity_1e5_m_per_s": 5.57, "resistivity_times_mean_free_path_1e-16_ohm_m2": 16.0, "lowest_plasma_frequency_eV": 3.15, "highest_plasma_frequency_eV": 5.4, "resistivity_times_mean_free_path_along_best_axis_1e-16_ohm_m2": 11.2, "resistivity_times_mean_free_path_along_worst_axis_1e-16_ohm_m2": 25.8}, "structure": {"cell": {"a": 11.062, "b": 4.73, "c": 7.791, "beta": 133.67}, "sites": [["Sr", "4i", 0.0485, 0, 0.3008], ["Ag", "4i", 0.3275, 0, 0.2609], ["Zn", "4i", 0.338, 0, 0.8971]], "relaxed_in": "r²SCAN", "starting_structure": "a calculated one from the Alexandria database"}, "ground_state": {"method": "r²SCAN", "program": "dft", "energy_above_hull_meV_per_atom": 17, "magnetic_order": "none"}, "notes_on_the_results": {"notes": ["The plasma frequency is 5.40 eV along b, 4.13 at 8° from the normal to the bc plane and 3.15 at 8° from c, with a root mean square of 4.33. On their own k-mesh, these sums have 0.57 states per eV and atom at the Fermi level.", "The resistivity times λ is 11.2 × 10⁻¹⁶ Ω m² along b, 16.7 at 10° from the normal to the bc plane and 25.8 at 10° from c, with a harmonic mean of 16.0."]}, "run_times": {"this_property": ["r²SCAN single point with band energies (6 atoms, 320 k-points, bands at 143 k-points): 74 s on 4 vCPUs (Intel Xeon).", "r²SCAN single point with band energies, 7 runs (6 atoms, 320 k-points): from 8 s (bands at 320 k-points) to 24 s (bands at 1,400 k-points) on 16 vCPUs, summing to 91 s.", "BoltzTraP2, band interpolation and Boltzmann transport, 4 runs (6 atoms, 5 bands): from 7 s (143 irreducible k-points) to 43 s (2,799 irreducible k-points) on 4 vCPUs (Intel Xeon), summing to 67 s.", "Together these used 34 vCPU-minutes."]}}